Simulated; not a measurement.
{"formula": "Rh2Si", "space_group": "Pnma", "property": "phonon spectrum", "method": {"name": "harmonic phonons by finite displacements in r²SCAN", "program": "The DFT code for the forces and phonopy 4.13 for the interpolation, with our own scripts for the force constants and sums", "known_error": "In our tests on crystals that r²SCAN makes metals without moments, the entropy at 298 K was typically 2% from the measured one and at worst 13% too low (13 crystals), the highest optical frequency at Γ, without any longitudinal shift, typically 4% and at worst 14% (14), and the zone's boundary wasn't tested."}, "notes": ["The force constants are from frozen waves at 10 distinct wavevectors, on a superlattice that is at least 10 Å across.", "The electrons are smeared by 0.15 eV, which weakens any anomaly that comes from the Fermi surface.", "The sums over the modes are given whether or not the crystal survives to each temperature, and leave out anharmonicity, thermal expansion and the electrons' part.", "The k-points can move a metal's low modes far: in our tests a denser mesh raised one by half in one metal, and made a large imaginary one real in another.", "An instability that the Fermi surface causes between the calculated wavevectors could be missed, as could a weak one to a uniform strain.", "The Debye temperature is that of a Debye spectrum with the same mean frequency, and can lie far from the usual one, which rests on the sound waves.", "The dispersion's lines are in the reciprocal axes of the conventional cell, and run from Γ up to the wave that doubles the primitive cell. A point with * is interpolated, which is least sure for the lowest branches, and can make a real mode imaginary.", "Wavevectors q are in the reciprocal axes of the conventional cell."], "structure": {"cell": {"a": 5.455, "b": 3.922, "c": 7.364}, "sites": [["Rh", "4c", 0.0269, 0.25, 0.1962], ["Rh", "4c", 0.1588, 0.25, 0.5697], ["Si", "4c", 0.2233, 0.25, 0.8935]], "relaxed_in": "r²SCAN", "starting_structure": "a calculated one from the Materials Project"}, "values": {"has_imaginary_modes": false, "highest_frequency_cm-1": 383, "optical_frequencies_at_gamma_cm-1": [119, 121, 122, 128, 133, 135, 137, 152, 153, 163, 166, 172, 174, 188, 190, 192, 196, 208, 210, 215, 223, 259, 279, 294, 317, 321, 331, 333, 342, 353, 356, 367, 368], "frequencies_at_zone_boundary_cm-1": {"q = (1/2, 0, 1/2)": [61, 61, 106, 106, 109, 109, 110, 110, 139, 139, 153, 153, 168, 168, 180, 180, 187, 187, 208, 208, 210, 210, 213, 213, 284, 284, 301, 301, 327, 327, 331, 331, 356, 356, 377, 377], "q = (0, 0, 1/2)": [67, 67, 70, 70, 120, 120, 130, 130, 137, 137, 157, 157, 168, 168, 175, 175, 190, 190, 195, 195, 200, 200, 226, 226, 267, 267, 305, 305, 324, 324, 340, 340, 354, 354, 360, 360], "q = (1/2, 0, 0)": [75, 75, 86, 86, 103, 103, 114, 114, 130, 130, 148, 148, 167, 167, 178, 178, 192, 192, 205, 205, 211, 211, 217, 217, 285, 285, 303, 303, 327, 327, 330, 330, 351, 351, 383, 383], "q = (1/2, 1/2, 0)": [78, 78, 78, 78, 136, 136, 136, 136, 145, 145, 145, 145, 163, 163, 163, 163, 186, 186, 186, 186, 232, 232, 232, 232, 288, 288, 288, 288, 345, 345, 345, 345, 360, 360, 360, 360], "q = (1/2, 1/2, 1/2)": [83, 83, 83, 83, 129, 129, 129, 129, 145, 145, 145, 145, 172, 172, 172, 172, 190, 190, 190, 190, 226, 226, 226, 226, 286, 286, 286, 286, 343, 343, 343, 343, 360, 360, 360, 360], "q = (0, 1/2, 0)": [101, 101, 117, 117, 118, 118, 121, 121, 137, 137, 153, 153, 164, 164, 171, 171, 180, 180, 196, 196, 209, 209, 232, 232, 281, 281, 281, 281, 331, 331, 349, 349, 363, 363, 363, 363], "q = (0, 1/2, 1/2)": [104, 104, 110, 110, 121, 121, 132, 132, 144, 144, 149, 149, 167, 167, 174, 174, 182, 182, 193, 193, 209, 209, 229, 229, 280, 280, 281, 281, 331, 331, 350, 350, 354, 354, 368, 368]}, "dispersion_cm-1": {"(ζ, 0, 0)": {"ζ = 0": [0, 0, 0, 119, 121, 122, 128, 133, 135, 137, 152, 153, 163, 166, 172, 174, 188, 190, 193, 196, 208, 210, 215, 223, 259, 279, 294, 317, 321, 331, 333, 342, 353, 356, 367, 368], "ζ = 1/4*": [46, 55, 67, 92, 113, 115, 118, 122, 136, 140, 147, 151, 158, 165, 178, 179, 183, 200, 203, 204, 205, 209, 215, 220, 273, 281, 294, 315, 323, 329, 330, 338, 351, 354, 375, 376], "ζ = 1/2": [75, 75, 86, 86, 103, 103, 114, 114, 130, 130, 148, 148, 167, 167, 178, 178, 192, 192, 205, 205, 211, 211, 217, 217, 285, 285, 303, 303, 327, 327, 330, 330, 351, 351, 383, 383]}, "(0, ζ, 0)": {"ζ = 0": [0, 0, 0, 119, 121, 122, 128, 133, 135, 137, 152, 153, 163, 166, 172, 174, 188, 190, 193, 196, 208, 210, 215, 223, 259, 279, 294, 317, 321, 331, 333, 342, 353, 356, 367, 368], "ζ = 1/4*": [64, 74, 108, 109, 110, 111, 123, 131, 138, 140, 146, 149, 161, 169, 177, 180, 180, 187, 194, 198, 204, 211, 225, 233, 264, 276, 291, 302, 335, 335, 336, 337, 355, 357, 367, 369], "ζ = 1/2": [101, 101, 117, 117, 118, 118, 121, 121, 137, 137, 153, 153, 164, 164, 171, 171, 180, 180, 196, 196, 209, 209, 232, 232, 281, 281, 281, 281, 331, 331, 349, 349, 363, 363, 363, 363]}, "(0, 0, ζ)": {"ζ = 0": [0, 0, 0, 119, 121, 122, 128, 133, 135, 137, 152, 153, 163, 166, 172, 174, 188, 190, 193, 196, 208, 210, 215, 223, 259, 279, 294, 317, 321, 331, 333, 342, 353, 356, 367, 368], "ζ = 1/4*": [34, 36, 67, 97, 99, 130, 133, 135, 135, 144, 150, 159, 166, 169, 172, 173, 182, 192, 195, 198, 201, 206, 219, 227, 261, 274, 298, 314, 322, 327, 336, 342, 354, 355, 361, 367], "ζ = 1/2": [67, 67, 70, 70, 120, 120, 130, 130, 137, 137, 157, 157, 168, 168, 175, 175, 190, 190, 195, 195, 200, 200, 226, 226, 267, 267, 305, 305, 324, 324, 340, 340, 354, 354, 360, 360]}}, "density_of_states": {"bin_width_cm-1": 20, "percent_of_modes": [0, 0, 1, 3, 5, 6, 11, 7, 10, 12, 7, 5, 0, 3, 7, 1, 8, 8, 6, 0]}, "mean_frequency_cm-1": 213, "mean_frequency_by_element_cm-1": {"Rh": 168, "Si": 302}, "debye_temperature_of_the_mean_frequency_K": 408, "widest_gap_cm-1": 22, "branch_groups": [{"branches": 24, "range_cm-1": [0, 237], "kinetic_energy_percent": {"Rh": 92}}, {"branches": 12, "range_cm-1": [259, 383], "kinetic_energy_percent": {"Si": 84, "Rh": 16}}], "zero_point_energy_meV_per_atom": 39.6, "vibrational_free_energy_meV_per_atom": {"50 K": 39, "100 K": 37, "200 K": 22, "298 K": -2, "600 K": -119, "1000 K": -332}, "vibrational_entropy_J_per_K_mol_atoms": {"50 K": 1.9, "100 K": 7.9, "200 K": 19.5, "298 K": 28.1, "600 K": 44.7, "1000 K": 57.2}, "isochoric_heat_capacity_J_per_K_mol_atoms": {"50 K": 4.8, "100 K": 12.8, "200 K": 20.2, "298 K": 22.6, "600 K": 24.3, "1000 K": 24.7}, "isochoric_specific_heat_at_298_K_J_per_g_K": 0.29, "mean_on_site_force_constant_N_per_m": {"Rh": 197, "Si": 159}, "rms_displacement_along_one_axis_at_298_K_Å": {"Rh": 0.066, "Si": 0.074}, "rms_displacement_along_one_axis_at_0_K_Å": {"Rh": 0.034, "Si": 0.048}, "rms_displacement_by_axis_at_298_K_Å": {"Rh": {"a": 0.069, "b": 0.065, "c": 0.065}, "Si": {"a": 0.083, "b": 0.067, "c": 0.071}}}, "ground_state": {"method": "r²SCAN", "program": "dft", "energy_above_hull_meV_per_atom": 0, "magnetic_order": "none"}, "notes_on_the_results": {"notes": ["The zone's boundary is listed only where a wave doubles the cell. The softest mode there has 89% of its kinetic energy on Rh and 11% on Si. Rh moves furthest."]}, "run_times": {"this_property": ["r²SCAN single point, 69 runs: from 16 s (12 atoms, 768 k-points) to 4.2 min (48 atoms, 192 k-points) on 16 vCPUs (AMD EPYC), summing to 2.1 h.", "phonopy, phonon spectrum and thermal properties from given force constants (12 atoms): 2 s on 4 vCPUs (AMD EPYC).", "phonopy, phonon density of states from given force constants (12 atoms): 2 s on 4 vCPUs (AMD EPYC).", "phonopy, phonon dispersion from given force constants (12 atoms): 1 s on 4 vCPUs (AMD EPYC).", "Together these used 34 vCPU-hours."]}}